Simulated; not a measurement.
{"formula": "Sr(PF6)F", "space_group": "P-1", "property": "quasiparticle band gap", "method": {"name": "G₀W₀ from r²SCAN, without phonons or spin–orbit coupling, but for the values that name the coupling", "program": "dft", "known_error": "In our tests on 11 crystals to which it gave over 7 eV, G₀W₀ from r²SCAN missed the measured band gap by 0.45 eV on average and by up to 0.9, and was too wide in all five oxides and too narrow in three of four fluorides."}, "notes": ["For the gap with spin–orbit coupling, each band edge is moved as the coupling moves it in r²SCAN.", "Excitons absorb light below this gap: in our calculations on halides by 0.1 eV in a network with a narrow gap, as in PbI₂, and by 0.5 to 2.3 eV where the gap is wide or the complexes are separate, as in NaCl, LiF and Cs₂TiBr₆.", "The DFT code gives the quasiparticle levels, and our own scripts extrapolate them in plane waves and k-points and interpolate them onto a denser mesh of k-points.", "Coordinates of k are in the reciprocal axes of the conventional cell."], "caution": "Some of these results are doubtful; see the notes after them.", "structure": {"cell": {"a": 4.607, "b": 7.026, "c": 7.57, "alpha": 104.43, "beta": 85.76, "gamma": 98.12}, "sites": [["Sr", "2i", 0.2377, 0.3163, 0.3312], ["P", "2i", 0.3371, 0.1857, 0.8135], ["F", "2i", 0.1187, -0.0138, 0.8257], ["F", "2i", 0.2, 0.1795, 0.6202], ["F", "2i", 0.0979, 0.319, 0.9214], ["F", "2i", 0.2556, 0.6031, 0.5882], ["F", "2i", 0.441, 0.619, 0.2031], ["F", "2i", 0.5268, 0.8084, 0.9934], ["F", "2i", 0.4216, -0.0483, 0.2928]], "relaxed_in": "r²SCAN", "starting_structure": "a guess, made by putting other elements into another crystal's structure, and relaxing or resizing it with learned potentials"}, "values": {"band_gap_eV": 11.96, "gap_type": "direct, or nearly so", "valence_top_at": "Γ", "conduction_bottom_at": "Γ", "least_direct_gap_eV": 11.96, "numerical_error_eV": 0.13, "quasiparticle_weight_at_valence_top": 0.82, "quasiparticle_weight_at_conduction_bottom": 0.9, "gap_between_the_same_states_in_r²SCAN_eV": 7.8, "gap_between_the_same_states_with_bare_exchange_eV": 19.5, "band_gap_with_spin_orbit_eV": 11.96, "least_direct_gap_with_spin_orbit_eV": 11.96}, "ground_state": {"method": "r²SCAN", "program": "dft", "energy_above_hull_meV_per_atom": 0, "band_gap_eV": 7.8, "magnetic_order": "none"}, "notes_on_the_results": {"notes": ["Other k-points, in another valley or along a flat band, lie so near an edge in energy that whether the gap is direct is too close to tell. Taken at face value, the valence band is about as high at the zone-boundary point k = (0, 0, 0.5) as at Γ.", "On 32 k-points, with the screening and the empty bands cut off at 100 eV, G₀W₀'s gap is an unconverged 11.33 eV. Extrapolating the mesh, from 12 and 32 points, changes that by −0.01 eV. Extrapolating the basis, by runs with harder PAW files and cutoffs of up to 260 eV on a coarser mesh, and by a remainder that is fitted to higher cutoffs in small cells, changes it by +0.64 eV. The numerical error is about ±0.13 eV, mostly from the basis.", "Leaving out phonons usually makes so wide a gap wider than the real one, but G₀W₀ itself can fall short here, and the two errors then partly cancel: against measured gaps with the phonons' narrowing removed, G₀W₀ from r²SCAN was 0.3 eV too narrow in MgO and 0.9 in LiF.", "Spin–orbit coupling changes r²SCAN's gap by under 0.02 eV.", "The remaining notes are on the crystal's structure and ground state.", "The crystal's relaxation moved far from the starting structure."]}, "run_times": {"this_property": ["G₀W₀@r²SCAN quasiparticle energies with their ground state, 4 runs (18 atoms): from 11 s (2 k-points, 597 bands, 100 eV screening cutoff) to 40 s (2 k-points, 1,194 bands, 165 eV screening cutoff) on 4 vCPUs (Intel Xeon), summing to 1.9 min.", "G₀W₀@r²SCAN quasiparticle energies with their ground state, 2 runs (18 atoms): 40 s (2 k-points, 2,299 bands, 260 eV screening cutoff) and 54 s (32 k-points, 597 bands, 100 eV screening cutoff) on 16 vCPUs (Intel Xeon).", "r²SCAN single point with band energies (18 atoms, 45 k-points, bands at 16 k-points): 10 s on 4 vCPUs (AMD EPYC).", "r²SCAN+SOC single point with band energies (18 atoms, 45 k-points, with a search for the band edges over many further k-points): 19 s on 16 vCPUs (Intel Xeon).", "Together these used 38 vCPU-minutes."]}}